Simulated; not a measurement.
{"formula": "Sc2AlB2", "space_group": "Cmmm", "property": "electric field gradients and quadrupole couplings", "method": {"name": "r²SCAN", "program": "dft", "known_error": "In our tests on 74 crystals, 83 quadrupole couplings of various elements lay typically 10% from the measured ones, and within 25% four times in five, though small ones can be far off."}, "notes": ["The gradients are for atoms at rest. Vzz is the tensor's principal value of largest size. A coupling is the size of eQVzz/h, for the isotope's tabulated quadrupole moment Q (Stone, IAEA, INDC(NDS)-0833, 2021)."], "caution": "Some of these results are doubtful; see the notes after them.", "values": {"sites": {"Sc": {"Vzz_1e21_V_per_m2": -1.53, "asymmetry": 0.02, "isotope": "45Sc", "quadrupole_coupling_size_MHz": 8.16, "highest_NQR_line_MHz": 1.75}, "Al": {"Vzz_1e21_V_per_m2": -0.21, "asymmetry": 0.24, "Vzz_axis": "along c", "isotope": "27Al", "quadrupole_coupling_size_MHz": 0.731, "highest_NQR_line_MHz": 0.217}, "B": {"Vzz_1e21_V_per_m2": 0.72, "asymmetry": 0.44, "isotope": "11B", "quadrupole_coupling_size_MHz": 0.704, "highest_NQR_line_MHz": 0.363}}}, "structure": {"cell": {"a": 3.178, "b": 11.742, "c": 3.612}, "sites": [["Sc", "4i", 0, 0.1399, 0], ["Al", "2c", 0.5, 0, 0.5], ["B", "4j", 0, 0.2851, 0.5]], "relaxed_in": "r²SCAN", "starting_structure": "a calculated one from the Open Quantum Materials Database"}, "ground_state": {"method": "r²SCAN", "program": "dft", "energy_above_hull_meV_per_atom": 42, "magnetic_order": "none"}, "notes_on_the_results": {"notes": ["At Al, a coarser mesh of k-points changes the gradient by 8%.", "By Löwdin's projections, Al's p orbital along the axis of Vzz holds 0.87 electrons, and the two across it 0.76 each on average. These counts move charge from anions to cations, so they compare only between sites with like neighbours, and to about 0.03 electron. In our tests an imbalance of under 0.2 electron followed the gradient poorly.", "At Sc and B, a coarser mesh of k-points may change the gradient by up to a quarter, or by 0.04 × 10²¹ V/m² where it is small."]}, "run_times": {"this_property": ["r²SCAN single point with electric field gradients (5 atoms, 5,832 k-points): 8 s on 16 vCPUs (AMD EPYC).", "r²SCAN single point with electric field gradients (5 atoms, 2,646 k-points): 14 s on 4 vCPUs (AMD EPYC).", "r²SCAN single point (5 atoms, 1,512 k-points): 13 s on 4 vCPUs (AMD EPYC).", "Together these used 3.9 vCPU-minutes."]}}